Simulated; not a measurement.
{"formula": "Ag3Zn2F8", "space_group": "C2/m", "property": "band gap", "method": {"name": "HSE06, without phonons or spin–orbit coupling", "program": "dft", "known_error": "We have no test on such magnets, and in our tests on 44 magnetic insulators of 3d metals HSE06 missed the measured gap by 0.7 eV on average."}, "notes": ["The least direct gap is taken within one spin.", "HSE06's band edges were sought on its k-mesh, at points where the ground state's bands lie at or near their edges, and where its own levels pointed to a narrower gap. So a place that symmetry doesn't fix is usually taken from those bands, and is only rough.", "Coordinates of k are in the reciprocal axes of the conventional cell.", "The remaining notes are on the crystal's structure and ground state.", "r²SCAN can choose the wrong magnetic order, or give one to a crystal that really has none."], "caution": "The crystal's structure or ground state is in some doubt; see the notes after the results.", "values": {"band_gap_eV": 0.72, "gap_type": "indirect", "valence_top_at": "zone-boundary point k = (1, 0, −0.5)", "conduction_bottom_at": "near k = (1, 0.25, 0)", "least_direct_gap_eV": 0.77, "least_direct_gap_at": "zone-boundary point k = (1, 0, −0.5)", "sizes_of_the_largest_moments_within_atomic_spheres_μB": {"Ag": 0.31, "F": 0.12}}, "structure": {"cell": {"a": 12.191, "b": 6.434, "c": 5.227, "beta": 113.53}, "sites": [["Ag", "2a", 0, 0, 0], ["Ag", "4h", 0, 0.2364, 0.5], ["Zn", "4i", 0.2628, 0, 0.9924], ["F", "4i", 0.1441, 0, 0.5921], ["F", "4i", 0.3774, 0, 0.3963], ["F", "8j", 0.1538, 0.2348, 0.0482]], "relaxed_in": "r²SCAN", "starting_structure": "a calculated one from the Alexandria database"}, "ground_state": {"method": "r²SCAN", "program": "dft", "energy_above_hull_meV_per_atom": 93, "band_gap_eV": 0.22, "magnetic_order": "ferromagnetic", "kind_of_order_is_decided_in_this_method": false}, "notes_on_the_results": {"notes": ["Both edges belong to the minority spin.", "The remaining notes are on the crystal's structure and ground state.", "The magnetic order is undecided, since the lowest states are too close to rank with confidence."]}, "run_times": {"this_property": ["HSE06 single point with band energies, 2 runs (13 atoms, 48 k-points, bands at 5 k-points, spin-polarised): 51 to 57 s each on 16 vCPUs (AMD EPYC).", "PBEsol+U single point, 2 runs (13 atoms, 16 k-points, spin-polarised): 6 s each on 4 vCPUs (AMD EPYC).", "PBEsol+U search for the lowest filling of the orbitals (13 atoms, 16 k-points, spin-polarised, light settings): 23 s on 4 vCPUs (AMD EPYC).", "HSE06 single point with band energies (13 atoms, 48 k-points, bands at 5 k-points, spin-polarised): 3.0 min on 16 vCPUs (AMD EPYC).", "Together these used 79 vCPU-minutes."]}}